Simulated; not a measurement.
{"case": "In in place of Si at the interface of PtSi(110) on Si(111)", "method": "The results below are calculated by density functional theory, and not measured. Each follows the name of its functional. The learned potential PET-MAD relaxed 291 starting structures. From its lowest, undistorted sites and displacements of the best, r²SCAN in our DFT code (PAW, 500 eV, Gaussian smearing of 0.1 eV) relaxed 24 to 0.02 eV/Å on a shifted 3×2 k-mesh, and gave the listed sites' values on 6×4. The slab has a dipole correction. Its two ends are held, at the distance that PET-MAD's relaxation or else the clean cell gave, unless r²SCAN's stress across it was over 0.3 GPa and so reset that. HSE06, also in our DFT code, ran on the whole cell at r²SCAN's structures. Its value is its difference from r²SCAN on 3×2, added to r²SCAN's. Taking that on 2×1 instead moves the energies and shifts that are given by up to 0.03 eV. For 4 of HSE06's sites our DFT code warned that a state with a gap or unpaired electrons might lie lower, which wasn't pursued. Band edges are the bulk crystal's in the same functional, placed in the cell by the potential at its atoms. For the lower density, only each region's lowest site, and any undistorted rival of a distorted one, were relaxed again by r²SCAN in a wider cell, with spin where they had it and values on 3×3. The meshes leave a change of under about 0.03 eV between the densities unresolved. A site has spin only where a moment is given. Nothing has spin–orbit coupling.", "check_against_measurements": "This method failed its check against measurements: r²SCAN missed 14 segregation and partition energies at silicides and germanides by 0.46 eV (root mean square), against 0.28 eV for guessing zero, though nearly all of those rest on one study each and about half weren't at equilibrium. Its shifts at the lowest site missed 22 measured changes in the effective barrier, mostly at unknown densities of dopant, by 0.26 eV, against 0.29 eV for guessing no change, and had the right sign for only 11 of the 15 that were 0.1 eV or more. No measurement tested the segregation energy from the semiconductor's interior, which site is lowest, the barriers themselves, or any value in HSE06 or at the lower density.", "numerical_checks": "In 24 cases at contacts, r²SCAN single points in VASP came within 0.08 eV of our DFT code's for one segregation energy each and any shift, and a finer k-mesh moved those by up to 0.04 eV. A longer search found no lower site for that energy but for a form of Se in Si that only a dense sheet can take. A slab thinner by a fifth moved four dopants' energies at one contact by up to 0.07 eV from the semiconductor's interior and 0.13 eV from the metal's.", "limits": "This is one ordered interface at 0 K, with one dopant atom in each cell. It has no steps, dislocations, vacancies, clusters or second phases, which can dominate a real sample, and nothing tests whether so much of the dopant would dissolve.", "interface": "Calculated figures here are r²SCAN's, unless another method is named. PtSi (MnP type, space group Pnma, with a = 5.61, b = 3.61 and c = 5.95 Å before straining) is laid with its (110) face on Si(111), and its [0 0 1] direction along the semiconductor's [1 0 −1]. The semiconductor has r²SCAN's own lattice, and the contact is strained to fit it, by −2.9% along that direction and −0.1% across it. That leaves it under a mean compression of 2.8 GPa, which a relaxed film lacks. That stress raises a dopant's energy inside the contact by about 0.09 eV for each 5 Å³ that it adds, and does the opposite for one that shrinks the crystal. This orientation was picked because it fits a small cell, and needn't be the one in which a real film grows. Inside the contact, atoms have relaxed 0.09 Å (root mean square) off the strained crystal's sites. The Si ends in a plane of 6 Si. The next plane has 6 Si, and the one over it 5 Pt. At the interface, 3 Si and 1 Pt lie off the contact's own sites, and are counted with it. The bonds from the semiconductor to the contact, up to 1.2 times the sum of the covalent radii, are 6 Si–Si of 2.29 to 2.46 Å. The contact lacks 1 Pt, whose site 3.7 Å over the boundary is empty. The slab has 29 Å of the semiconductor under 16 Å of the contact. The contact's far face is held on the strained crystal's sites, and is bare. Hydrogen closes every bond of the semiconductor's far face. The learned potential PET-MAD searched over where each crystal ends and how the two lie, with single atoms of Pt and Si added or removed, and r²SCAN relaxed 10 of its lowest structures. The lowest of those was taken. Short anneals with that potential then found no lower arrangement of the same atoms, and in r²SCAN another is only 0.17 eV higher. The search may have missed a lower structure, and kept only abrupt ones, so any mixing or further reaction of the two crystals is left out. The structure wasn't compared with a measured one.", "definitions": "The segregation energy is that of the cell with In on the lowest site found at the interface, less that with it on the lowest found in one side's interior, both in place of Si. It is negative where the dopant prefers the interface, which reaches from about 4.6 Å under the boundary to 3.6 Å over it. The boundary is the height at which Si, below, meets PtSi. The energies in sites count from that lowest site at the interface. Every cell is neutral and has one dopant, so in an interior too the dopants form a sheet. Its carriers can pass to the other side, 1 to 2 nm away, so that reference isn't a bulk crystal's at a set Fermi level. The shift is the doped cell's barrier for electrons less the clean cell's, from the electrostatic potential at the deep atoms of each side, so that it includes any band bending in the first 1 to 2 nm. The barrier for holes changes by as much the other way. A barrier lies between the Fermi level and a band edge of bulk Si, and is negative where the Fermi level is in that band. In was also tried in place of Pt or as an interstitial, with DFT only where the potential put that near the lowest. Sites that replace different atoms are compared at the chemical potentials that the crystals Si and PtSi set.", "dopant_density_in_1e14_per_cm2": 1.3, "segregation_energy_eV": {"from the interior of Si": {"r2SCAN": -2.01, "HSE06": -2.2}, "from the interior of PtSi": {"r2SCAN": -0.94, "HSE06": -0.92}}, "electron_barrier_shift_eV": {"r2SCAN": 0.06, "HSE06": 0.09}, "lowest_site_at_the_interface": {"relaxed_in": "r2SCAN", "place": "the first atomic layer of PtSi", "sort": "in place of Si", "height_over_the_boundary_A": 1.3, "neighbours": "3 Si at 2.61 to 2.89 Å and 3 Pt at 2.80 to 2.86 Å", "replaces_atom": 126}, "partition_energy_eV": {"inside PtSi less inside Si": {"r2SCAN": -1.06, "HSE06": -1.28}}, "barriers_eV": {"r2SCAN": {"clean": {"for electrons": 0.39, "for holes": 0.38}, "doped": {"for electrons": 0.45, "for holes": 0.32}}, "HSE06": {"clean": {"for electrons": 0.56, "for holes": 0.59}, "doped": {"for electrons": 0.65, "for holes": 0.5}}}, "at_a_lower_density_in_r2SCAN": {"dopant_density_in_1e14_per_cm2": 0.65, "segregation_energy_eV": {"from the interior of Si": -1.99, "from the interior of PtSi": -0.89}, "electron_barrier_shift_eV": 0.04, "neighbours_at_the_interface": "3 Si at 2.60 to 2.89 Å and 3 Pt at 2.78 to 2.84 Å"}, "sites": [{"relaxed_in": "r2SCAN", "place": "the interior of Si", "sort": "in place of Si", "height_over_the_boundary_A": -14.5, "neighbours": "4 Si at 2.52 to 2.54 Å", "replaces_atom": 52, "counts_as_the_interface": false, "energy_eV": {"r2SCAN": 2.01, "HSE06": 2.2}, "raises_the_upper_ends_levels_against_the_lowers_by_eV": {"r2SCAN": -0.42}}, {"relaxed_in": "r2SCAN", "place": "the sixth atomic layer of Si", "sort": "in place of Si", "height_over_the_boundary_A": -8.2, "neighbours": "4 Si at 2.53 Å", "replaces_atom": 89, "counts_as_the_interface": false, "energy_eV": {"r2SCAN": 1.92}, "raises_the_upper_ends_levels_against_the_lowers_by_eV": {"r2SCAN": -0.38}}, {"relaxed_in": "r2SCAN", "place": "the third atomic layer of Si", "sort": "in place of Si", "height_over_the_boundary_A": -4.1, "neighbours": "4 Si at 2.53 to 2.57 Å", "replaces_atom": 114, "counts_as_the_interface": true, "energy_eV": {"r2SCAN": 1.65, "HSE06": 1.79}, "electron_barrier_shift_eV": {"r2SCAN": 0.32, "HSE06": 0.5}}, {"relaxed_in": "r2SCAN", "place": "the first atomic layer of Si", "sort": "in place of Si", "height_over_the_boundary_A": -0.8, "neighbours": "4 Si at 2.54 to 2.64 Å", "replaces_atom": 125, "counts_as_the_interface": true, "energy_eV": {"r2SCAN": 1.01}, "electron_barrier_shift_eV": {"r2SCAN": 0.26}}, {"relaxed_in": "r2SCAN", "place": "the first atomic layer of PtSi", "sort": "in place of Si", "height_over_the_boundary_A": 0.9, "neighbours": "4 Si at 2.50 to 2.83 Å and 2 Pt at 2.71 to 2.89 Å", "replaces_atom": 123, "counts_as_the_interface": true, "energy_eV": {"r2SCAN": 0.76}, "electron_barrier_shift_eV": {"r2SCAN": 0.08}}, {"relaxed_in": "r2SCAN", "place": "the first atomic layer of PtSi", "sort": "in place of Si", "height_over_the_boundary_A": 1.1, "neighbours": "1 Si at 2.55 Å and 3 Pt at 2.72 to 2.77 Å", "replaces_atom": 117, "moved_off_that_site_A": 0.5, "counts_as_the_interface": true, "energy_eV": {"r2SCAN": 0.26}, "electron_barrier_shift_eV": {"r2SCAN": 0.06}}, {"relaxed_in": "r2SCAN", "place": "the first atomic layer of PtSi", "sort": "in place of Si", "height_over_the_boundary_A": 1.3, "neighbours": "3 Si at 2.61 to 2.89 Å and 3 Pt at 2.80 to 2.86 Å", "replaces_atom": 126, "counts_as_the_interface": true, "energy_eV": {"r2SCAN": 0.0, "HSE06": 0.0}, "electron_barrier_shift_eV": {"r2SCAN": 0.06, "HSE06": 0.09}}, {"relaxed_in": "r2SCAN", "place": "the third atomic layer of PtSi", "sort": "in place of Si", "height_over_the_boundary_A": 3.1, "neighbours": "5 Pt at 2.63 to 2.74 Å", "replaces_atom": 137, "counts_as_the_interface": true, "energy_eV": {"r2SCAN": 0.72}, "electron_barrier_shift_eV": {"r2SCAN": 0.06}}, {"relaxed_in": "r2SCAN", "place": "the interior of PtSi", "sort": "in place of Si", "height_over_the_boundary_A": 7.3, "neighbours": "6 Pt at 2.62 to 2.83 Å", "replaces_atom": 145, "counts_as_the_interface": false, "energy_eV": {"r2SCAN": 0.94, "HSE06": 0.92}}, {"relaxed_in": "r2SCAN", "place": "the interior of PtSi", "sort": "in place of Si", "height_over_the_boundary_A": 7.9, "neighbours": "6 Pt at 2.63 to 2.75 Å", "replaces_atom": 170, "counts_as_the_interface": false, "energy_eV": {"r2SCAN": 1.05}}], "change_in_an_electrons_potential_energy": {"about": "In r²SCAN, with the dopant on that lowest site: the median over the other atoms in slices of 4 Å, against the deep atoms of Si.", "height_over_the_boundary_A": [-30, -27, -23, -18, -14, -10, -6, -2, 2, 6, 10, 14, 16], "eV": [0.0, 0.0, 0.0, 0.0, 0.0, 0.0, 0.01, -0.02, -0.03, -0.07, -0.06, -0.06, -0.06]}, "structures": {"about": "Cartesian positions in Å, both relaxed in r²SCAN. The doped one has the lowest site at the interface, and began from PET-MAD's relaxed structure. Atoms count from 1.", "cell": [[0.0, 6.6678, 0.0], [-11.5489, 0.0, 0.0], [0.0, 0.0, 61.2814]], "boundary_z": 38.18, "held_atoms": [1, 2, 8, 9, 15, 16, 22, 23, 29, 30, 36, 37, 43, 44, 45, 46, 47, 48, 179, 180, 181, 182, 183, 184, 185, 203, 204, 205, 206, 207, 208, 209], "clean": ["Si -3.852 2.207 7.995", "Si -1.927 3.318 8.755", "Si -1.927 3.312 11.110", "Si -0.002 4.423 11.896", "Si -0.003 4.419 14.253", "Si -9.627 5.529 15.039", "Si -9.627 5.525 17.397", "Si -5.777 5.540 7.995", "Si -3.852 6.652 8.755", "Si -3.852 6.646 11.109", "Si -1.927 1.089 11.896", "Si -1.927 1.085 14.253", "Si -0.003 2.195 15.039", "Si -0.003 2.191 17.397", "Si -0.002 2.207 7.995", "Si -9.627 3.318 8.755", "Si -9.627 3.312 11.110", "Si -7.702 4.423 11.896", "Si -7.702 4.419 14.253", "Si -5.777 5.529 15.039", "Si -5.777 5.525 17.396", "Si -1.927 5.540 7.995", "Si -0.002 6.652 8.755", "Si -0.002 6.646 11.110", "Si -9.627 1.089 11.896", "Si -9.627 1.085 14.253", "Si -7.702 2.195 15.039", "Si -7.702 2.191 17.397", "Si -7.702 2.207 7.995", "Si -5.777 3.318 8.755", "Si -5.777 3.312 11.109", "Si -3.852 4.423 11.896", "Si -3.852 4.419 14.253", "Si -1.927 5.529 15.039", "Si -1.928 5.524 17.397", "Si -9.627 5.540 7.995", "Si -7.702 6.652 8.755", "Si -7.702 6.646 11.109", "Si -5.777 1.089 11.896", "Si -5.777 1.085 14.253", "Si -3.852 2.195 15.040", "Si -3.852 2.191 17.397", "H -3.852 2.207 6.500", "H -5.777 5.540 6.500", "H -0.002 2.207 6.500", "H -1.927 5.540 6.500", "H -7.702 2.207 6.500", "H -9.627 5.540 6.500", "Si -7.702 6.635 18.183", "Si -7.702 6.631 20.540", "Si -5.777 1.074 21.326", "Si -5.777 1.070 23.684", "Si -3.851 2.179 24.472", "Si -3.851 2.175 26.831", "Si -1.925 3.284 27.621", "Si -1.924 3.279 29.981", "Si 0.004 4.394 30.771", "Si -11.539 4.393 33.133", "Si -9.615 5.519 33.952", "Si -9.627 3.301 18.183", "Si -9.627 3.297 20.540", "Si -7.703 4.408 21.327", "Si -7.704 4.404 23.685", "Si -5.777 5.514 24.467", "Si -5.777 5.509 26.823", "Si -3.851 6.616 27.610", "Si -3.850 6.608 29.966", "Si -1.942 1.057 30.776", "Si -1.953 1.049 33.141", "Si 0.000 2.147 33.860", "Si -3.852 6.635 18.182", "Si -3.853 6.630 20.540", "Si -1.928 1.072 21.326", "Si -1.929 1.067 23.684", "Si -0.005 2.177 24.469", "Si -0.006 2.171 26.826", "Si -9.632 3.282 27.608", "Si -9.634 3.276 29.962", "Si -7.717 4.388 30.742", "Si -7.726 4.386 33.095", "Si -5.800 5.490 33.830", "Si -5.777 3.302 18.183", "Si -5.777 3.298 20.541", "Si -3.852 4.407 21.327", "Si -3.851 4.403 23.685", "Si -1.926 5.512 24.473", "Si -1.924 5.507 26.831", "Si -0.005 6.621 27.628", "Si -0.005 6.619 29.991", "Si -9.616 1.056 30.761", "Si -9.601 1.056 33.121", "Si -7.660 2.169 33.891", "Si -0.003 6.635 18.183", "Si -0.003 6.630 20.540", "Si -9.628 1.073 21.326", "Si -9.628 1.068 23.683", "Si -7.704 2.179 24.467", "Si -7.705 2.174 26.823", "Si -5.781 3.285 27.606", "Si -5.785 3.281 29.960", "Si -3.858 4.380 30.748", "Si -3.864 4.368 33.101", "Si -1.943 5.473 33.883", "Si -1.927 3.301 18.183", "Si -1.927 3.296 20.541", "Si -0.003 4.407 21.327", "Si -0.002 4.402 23.685", "Si -9.629 5.514 24.474", "Si -9.629 5.510 26.834", "Si -7.700 6.620 27.612", "Si -7.696 6.616 29.969", "Si -5.766 1.061 30.747", "Si -5.752 1.060 33.101", "Si -3.867 2.178 33.982", "Si -9.608 5.521 36.344", "Si -7.639 -0.007 37.115", "Si -6.951 -0.052 39.418", "Si -0.013 2.095 36.195", "Si -9.594 3.217 36.851", "Si -9.608 3.187 39.135", "Si -5.817 5.487 36.163", "Si -3.903 6.565 36.942", "Si -4.335 6.084 39.184", "Si -7.605 2.176 36.253", "Si -5.792 3.370 37.217", "Si -5.982 4.201 39.527", "Si -1.959 5.430 36.228", "Si -0.075 6.554 37.040", "Si -0.489 6.509 39.362", "Si -3.883 2.185 36.387", "Si -1.878 3.214 37.075", "Si -1.465 3.092 39.383", "Pt -2.300 5.265 40.411", "Pt -11.103 1.701 40.481", "Pt -11.180 4.496 40.274", "Pt -1.723 0.755 42.190", "Si -10.027 6.392 41.382", "Si -0.925 4.777 42.452", "Si -3.075 2.366 40.935", "Pt -2.536 3.163 43.430", "Pt -11.073 6.275 43.600", "Pt -10.482 2.125 44.845", "Pt -1.793 5.397 45.136", "Si -9.821 4.526 44.544", "Si -1.192 2.918 45.481", "Si -3.062 0.546 44.104", "Si -0.095 2.467 42.759", "Pt -8.281 4.800 40.372", "Pt -5.227 1.336 40.470", "Pt -4.718 3.984 41.656", "Pt -7.609 0.552 41.910", "Si -3.901 6.458 41.647", "Si -6.941 4.788 42.402", "Si -8.968 2.427 41.285", "Pt -8.206 3.086 43.467", "Pt -5.358 6.225 43.523", "Pt -4.724 2.067 44.913", "Pt -7.555 5.384 45.150", "Si -4.067 4.538 44.557", "Si -6.956 2.919 45.561", "Si -8.841 0.473 44.016", "Si -5.951 2.148 42.805", "Pt -2.478 1.158 46.547", "Pt -11.125 4.328 46.629", "Pt -10.481 0.140 48.031", "Pt -1.800 3.454 48.199", "Si -9.838 2.607 47.628", "Si -1.174 0.973 48.625", "Si -3.079 5.241 47.151", "Si -0.178 0.328 45.985", "Pt -2.472 5.855 49.625", "Pt -11.104 2.452 49.676", "Pt -10.495 4.821 51.179", "Pt -1.780 1.503 51.172", "Si -9.821 0.681 50.695", "Si -1.231 5.729 51.818", "Si -3.085 3.313 50.243", "Si -0.193 5.005 49.117", "Pt -2.461 3.920 52.719", "Pt -11.122 0.528 52.673", "Pt -10.461 2.881 54.221", "Pt -1.799 6.273 54.267", "Si -9.849 5.413 53.706", "Si -1.187 3.741 54.781", "Si -3.072 1.388 53.234", "Si -0.204 3.002 52.306", "Pt -8.269 1.156 46.547", "Pt -5.337 4.373 46.639", "Pt -4.711 0.131 48.035", "Pt -7.574 3.476 48.182", "Si -4.054 2.616 47.614", "Si -6.973 0.978 48.618", "Si -8.885 5.240 47.133", "Si -5.983 0.302 45.994", "Pt -8.251 5.853 49.632", "Pt -5.331 2.438 49.654", "Pt -4.718 4.812 51.173", "Pt -7.555 1.508 51.166", "Si -4.046 0.677 50.688", "Si -7.005 5.729 51.817", "Si -8.861 3.320 50.239", "Si -5.976 5.006 49.134", "Pt -8.235 3.920 52.719", "Pt -5.348 0.528 52.673", "Pt -4.686 2.881 54.221", "Pt -7.574 6.273 54.267", "Si -4.074 5.413 53.706", "Si -6.962 3.741 54.781", "Si -8.847 1.388 53.234", "Si -5.978 3.001 52.304"], "doped": ["Si -3.852 2.207 7.888", "Si -1.927 3.318 8.648", "Si -1.925 3.308 11.003", "Si 0.000 4.418 11.790", "Si 0.001 4.410 14.147", "Si -9.623 5.520 14.933", "Si -9.621 5.511 17.290", "Si -5.777 5.540 7.888", "Si -3.852 6.652 8.648", "Si -3.850 6.642 11.003", "Si -1.925 1.084 11.790", "Si -1.924 1.076 14.147", "Si 0.001 2.186 14.932", "Si 0.003 2.177 17.290", "Si -0.002 2.207 7.888", "Si -9.626 3.318 8.648", "Si -9.625 3.308 11.003", "Si -7.700 4.418 11.790", "Si -7.698 4.410 14.147", "Si -5.773 5.520 14.932", "Si -5.771 5.511 17.290", "Si -1.927 5.540 7.888", "Si -0.002 6.652 8.648", "Si 0.000 6.642 11.003", "Si -9.624 1.084 11.790", "Si -9.623 1.076 14.147", "Si -7.698 2.186 14.932", "Si -7.696 2.177 17.290", "Si -7.702 2.207 7.888", "Si -5.777 3.318 8.648", "Si -5.775 3.308 11.003", "Si -3.850 4.418 11.790", "Si -3.848 4.410 14.146", "Si -1.923 5.520 14.933", "Si -1.922 5.511 17.290", "Si -9.626 5.540 7.888", "Si -7.702 6.652 8.648", "Si -7.700 6.642 11.003", "Si -5.775 1.084 11.790", "Si -5.773 1.076 14.146", "Si -3.848 2.186 14.932", "Si -3.847 2.177 17.290", "H -3.852 2.207 6.393", "H -5.777 5.540 6.393", "H -0.002 2.207 6.393", "H -1.927 5.540 6.393", "H -7.701 2.207 6.393", "H -9.626 5.540 6.393", "Si -7.696 6.621 18.076", "Si -7.694 6.613 20.434", "Si -5.769 1.056 21.220", "Si -5.767 1.048 23.578", "Si -3.841 2.158 24.367", "Si -3.839 2.150 26.727", "Si -1.911 3.256 27.516", "Si -1.906 3.247 29.878", "Si 0.019 4.361 30.679", "Si -11.522 4.355 33.049", "Si -9.601 5.483 33.876", "Si -9.621 3.287 18.076", "Si -9.619 3.278 20.433", "Si -7.694 4.389 21.220", "Si -7.693 4.381 23.577", "Si -5.767 5.491 24.360", "Si -5.765 5.484 26.716", "Si -3.837 6.590 27.502", "Si -3.834 6.580 29.857", "Si -1.916 1.020 30.661", "Si -1.916 1.005 33.022", "Si 0.016 2.113 33.788", "Si -3.846 6.621 18.076", "Si -3.845 6.613 20.434", "Si -1.920 1.054 21.220", "Si -1.919 1.045 23.578", "Si 0.006 2.154 24.363", "Si 0.007 2.143 26.721", "Si -9.620 3.255 27.506", "Si -9.622 3.244 29.864", "Si -7.706 4.358 30.647", "Si -7.714 4.351 33.005", "Si -5.780 5.468 33.714", "Si -5.771 3.288 18.076", "Si -5.770 3.279 20.433", "Si -3.844 4.388 21.220", "Si -3.842 4.380 23.577", "Si -1.916 5.488 24.363", "Si -1.914 5.478 26.721", "Si 0.008 6.588 27.512", "Si 0.009 6.578 29.872", "Si -9.613 1.019 30.651", "Si -9.606 1.009 33.009", "Si -7.671 2.116 33.765", "Si 0.003 6.621 18.076", "Si 0.005 6.612 20.434", "Si -9.619 1.054 21.219", "Si -9.618 1.045 23.577", "Si -7.694 2.156 24.363", "Si -7.694 2.148 26.720", "Si -5.770 3.262 27.501", "Si -5.772 3.257 29.856", "Si -3.840 4.354 30.640", "Si -3.842 4.341 32.992", "Si -1.925 5.439 33.800", "Si -1.922 3.287 18.076", "Si -1.920 3.278 20.434", "Si 0.005 4.388 21.220", "Si 0.007 4.378 23.577", "Si -9.618 5.489 24.365", "Si -9.616 5.480 26.723", "Si -7.690 6.591 27.506", "Si -7.688 6.583 29.863", "Si -5.755 1.033 30.628", "Si -5.744 1.030 32.977", "Si -3.831 2.131 33.819", "Si -9.586 5.488 36.280", "Si -7.603 -0.061 37.061", "Si -6.918 -0.132 39.401", "Si 0.008 2.072 36.138", "Si -9.569 3.187 36.815", "Si -9.607 3.250 39.116", "Si -5.792 5.468 36.044", "Si -3.883 6.544 36.858", "Si -4.339 6.221 39.127", "Si -7.625 2.099 36.118", "Si -5.756 3.277 36.888", "In -5.991 3.870 39.415", "Si -1.940 5.401 36.156", "Si -0.059 6.528 36.982", "Si -0.528 6.521 39.307", "Si -3.826 2.126 36.196", "Si -1.875 3.182 37.000", "Si -1.522 3.083 39.335", "Pt -2.361 5.279 40.363", "Pt -11.152 1.713 40.451", "Pt -11.264 4.498 40.224", "Pt -1.748 0.752 42.172", "Si -10.117 6.411 41.381", "Si -0.945 4.807 42.412", "Si -3.115 2.394 40.941", "Pt -2.471 3.151 43.469", "Pt -11.106 6.286 43.603", "Pt -10.472 2.137 44.841", "Pt -1.803 5.405 45.155", "Si -9.833 4.538 44.529", "Si -1.178 2.913 45.509", "Si -3.057 0.538 44.105", "Si -0.106 2.460 42.756", "Pt -8.435 4.896 40.483", "Pt -5.270 1.370 40.501", "Pt -4.661 3.989 41.873", "Pt -7.636 0.599 41.952", "Si -3.924 6.462 41.638", "Si -6.934 4.817 42.357", "Si -9.025 2.439 41.262", "Pt -8.219 3.115 43.422", "Pt -5.371 6.254 43.536", "Pt -4.713 2.052 44.932", "Pt -7.567 5.380 45.144", "Si -4.063 4.532 44.545", "Si -6.963 2.922 45.525", "Si -8.866 0.471 44.024", "Si -5.971 2.152 42.846", "Pt -2.472 1.156 46.566", "Pt -11.124 4.340 46.629", "Pt -10.476 0.146 48.034", "Pt -1.801 3.459 48.198", "Si -9.836 2.615 47.622", "Si -1.173 0.971 48.634", "Si -3.092 5.237 47.155", "Si -0.175 0.334 45.988", "Pt -2.474 5.860 49.634", "Pt -11.104 2.454 49.676", "Pt -10.494 4.821 51.172", "Pt -1.781 1.507 51.175", "Si -9.820 0.684 50.695", "Si -1.230 5.728 51.817", "Si -3.086 3.315 50.240", "Si -0.196 5.008 49.115", "Pt -2.461 3.920 52.719", "Pt -11.122 0.528 52.674", "Pt -10.461 2.881 54.221", "Pt -1.799 6.273 54.267", "Si -9.849 5.413 53.706", "Si -1.187 3.741 54.781", "Si -3.072 1.388 53.234", "Si -0.203 3.006 52.305", "Pt -8.266 1.165 46.536", "Pt -5.347 4.372 46.622", "Pt -4.712 0.130 48.042", "Pt -7.574 3.471 48.182", "Si -4.059 2.620 47.609", "Si -6.973 0.981 48.612", "Si -8.883 5.241 47.132", "Si -5.989 0.291 46.003", "Pt -8.251 5.858 49.628", "Pt -5.331 2.439 49.650", "Pt -4.719 4.811 51.174", "Pt -7.555 1.510 51.170", "Si -4.049 0.679 50.689", "Si -7.005 5.728 51.813", "Si -8.858 3.321 50.236", "Si -5.978 5.003 49.133", "Pt -8.235 3.920 52.719", "Pt -5.348 0.528 52.674", "Pt -4.686 2.881 54.221", "Pt -7.573 6.273 54.267", "Si -4.074 5.413 53.706", "Si -6.962 3.741 54.781", "Si -8.847 1.388 53.234", "Si -5.978 3.004 52.306"]}, "run_times": ["r²SCAN relaxation in our DFT code, 26 runs (210 to 211 atoms): 215 to 683 s each on 16 vCPUs (AMD EPYC, Intel Xeon).", "search of the dopant's sites with the learned potential PET-MAD (210 atoms): 1,409 s on 16 vCPUs (AMD EPYC).", "r²SCAN single point in our DFT code, 25 runs (2 to 210 atoms): 3 to 694 s each on 16 vCPUs (AMD EPYC, Intel Xeon).", "HSE06 single point in our DFT code, 5 runs (210 atoms): 354 to 407 s each on 32 vCPUs (AMD EPYC).", "HSE06 single point in our DFT code, 5 runs (210 atoms): 205 to 317 s each on 16 vCPUs (AMD EPYC, Intel Xeon).", "r²SCAN relaxation in our DFT code, 4 runs (420 atoms): 628 to 729 s each on 32 vCPUs (AMD EPYC).", "r²SCAN single point in our DFT code, 4 runs (420 atoms): 412 to 860 s each on 32 vCPUs (AMD EPYC).", "r²SCAN band edges of a bulk crystal in our DFT code, 2 runs (2 atoms): 5 s each on 16 vCPUs (AMD EPYC).", "HSE06 band edges of a bulk crystal in our DFT code (2 atoms): 7 s on 16 vCPUs (AMD EPYC)."]}